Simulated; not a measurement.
{"material": "amorphous Si₆₅Al₁₃Y₁₃B₉ oxide", "nominal_atomic_percent": {"Al": 4.6, "B": 3.19, "O": 64.6, "Si": 23.01, "Y": 4.6}, "how_its_cells_were_made": "The learned potential PET-MAD-S 1.6 cooled 6 melts of about 99 atoms (starting temperature 3900 to 4500 K) at 110 to 120 K/ps, with its pressure corrected to DFT's, to 45% of their starting temperature, and then to 300 K in a few ps. VASP, in r²SCAN+rVV10 without spin, then relaxed each glass's atoms and volume at 0 K. Springs kept the hot anions from pairing. So fast a quench leaves more disorder than a real glass has, and the composition may really crystallise or unmix.", "cell": "Number 5 of 6. One cell's values scatter about the glass's.", "atoms_in_the_cell": {"Al": 5, "B": 4, "O": 67, "Si": 23, "Y": 5}, "structure": {"method": "A learned potential's quench, last relaxed in r²SCAN+rVV10 by our DFT code.", "cubic_cell_side_angstrom": 11.389, "positions_angstrom": {"Al": [[8.27, 6.75, 4.4], [1.2, 9.11, 6.98], [10.76, 9.36, 11.28], [5.47, 7.9, 1.64], [4.07, 1.29, 4.68]], "B": [[9.27, 1.16, 2.19], [6.38, 4.21, 0.48], [1.07, 7.86, 9.66], [6.42, 5.96, 6.35]], "O": [[5.5, 6.59, 2.74], [9.17, 3.29, 10.56], [3.2, 2.79, 4.31], [8.66, 9.14, 9.01], [3.31, 10.72, 1.03], [4.18, 5.27, 9.63], [7.16, 10.8, 10.85], [0.81, 4.16, 0.92], [2.15, 1.44, 8.45], [5.81, 1.28, 4.82], [11.0, 9.61, 7.61], [7.54, 10.65, 4.87], [9.82, 7.2, 7.7], [5.19, 9.44, 2.39], [4.37, 0.02, 8.41], [0.97, 8.34, 5.47], [10.13, 10.18, 4.3], [1.76, 1.79, 1.41], [0.42, 5.82, 6.7], [9.93, 6.76, 5.05], [9.7, 10.64, 10.79], [1.35, 4.46, 3.47], [1.72, 7.43, 10.77], [0.72, 1.87, 3.81], [6.92, 0.52, 7.08], [0.81, 2.35, 10.49], [4.41, 2.75, 8.76], [7.82, 5.48, 3.22], [2.87, 5.03, 6.91], [5.55, 4.48, 4.32], [1.88, 8.58, 1.76], [3.15, 3.31, 11.1], [8.61, 0.44, 8.9], [7.5, 4.97, 0.19], [9.01, 1.03, 3.49], [1.01, 3.86, 8.38], [1.03, 10.92, 2.53], [5.77, 3.53, 10.86], [10.87, 1.61, 8.54], [10.58, 1.28, 1.68], [11.15, 6.24, 2.33], [3.79, 0.15, 3.42], [9.34, 0.66, 6.13], [7.24, 7.92, 1.09], [9.67, 5.91, 10.8], [5.07, 10.41, 6.06], [8.31, 1.23, 1.15], [4.14, 7.68, 0.5], [3.84, 1.75, 6.46], [11.08, 8.29, 9.84], [8.68, 8.02, 3.24], [0.85, 10.22, 0.05], [8.31, 2.65, 7.62], [2.34, 6.08, 1.62], [7.26, 6.81, 5.76], [7.99, 4.98, 8.9], [1.6, 7.89, 8.42], [9.79, 8.57, 1.13], [2.6, 10.11, 6.98], [1.09, 3.39, 5.83], [5.15, 6.14, 6.69], [5.7, 0.42, 1.47], [6.83, 4.6, 6.66], [9.45, 4.79, 6.69], [4.57, 8.74, 8.15], [5.95, 4.16, 1.75], [7.91, 10.34, 1.98]], "Si": [[2.6, 7.43, 0.79], [6.31, 11.38, 5.66], [10.27, 6.17, 6.52], [1.72, 2.97, 0.3], [8.39, 1.07, 7.38], [1.84, 10.16, 1.31], [9.05, 11.27, 4.71], [8.65, 4.77, 10.35], [0.68, 1.11, 2.41], [4.36, 3.77, 10.08], [1.62, 3.13, 4.33], [7.17, 0.02, 1.0], [8.39, 10.52, 9.82], [1.03, 5.27, 2.1], [3.71, 1.44, 8.04], [6.15, 5.17, 3.04], [1.35, 4.53, 6.94], [8.32, 8.82, 1.88], [8.17, 4.22, 7.49], [4.51, 10.86, 2.16], [4.15, 10.09, 7.42], [0.86, 2.3, 8.81], [10.1, 8.59, 8.42]], "Y": [[11.18, 8.37, 3.85], [3.75, 6.79, 8.2], [10.1, 1.49, 10.56], [9.13, 6.21, 1.41], [4.62, 3.95, 6.08]]}}, "density": {"method": "The volume that VASP's r²SCAN+rVV10 gave after the learned potential's quench.", "known_error": "It was 4% from the measured density (root mean square) in 45 oxide glasses and dense films.", "g_per_cm3": 2.63}, "thermal_conductivity": {"method": "Calculated by the harmonic theory of Allen and Feldman, in r²SCAN+rVV10 without spin, by our plane-wave PAW DFT code. That relaxed the cell's atoms again at its volume, to 0.003 eV/Å, and found its force constants by perturbation theory, at 500 eV and Γ. They were interpolated to 4×4×4 wavevectors, with the long-ranged forces of the Born charges. A mode's diffusivity sums its couplings to the others by the heat flux, and we gave that sum's delta function a Gaussian's standard deviation of 1.4 meV, which is four spacings of the lower half of the modes. The modes have Bose–Einstein statistics, and the structure is frozen at every temperature. Anharmonicity, the long free paths of sound waves, any electrons' heat and a film's interfaces are left out.", "known_error": "It usually reads low, and it failed its check on films. For about 55 bulk oxide glasses at room temperature, it gave a median 0.8 of the measured value, and 0.65 to 1.1 for eight in ten. About a quarter of those were measured as diffusivities, which we multiplied by our own heat capacities. For 19 oxide and nitride films the median was 0.8 too, but that range was 0.5 to 1.6, and it predicted the changes between one laboratory's films no better than assuming none. In–Zn and In–Ga–Zn oxides read 0.45 to 0.75, and no oxide of Hf or Zr could be checked. Other temperatures are nearly unchecked, and the cold values can be much lower still, as Si₃N₄'s was at 100 K.", "at_300_k_w_per_m_k": 0.765, "along_x_y_and_z_at_300_k_w_per_m_k": [0.789, 0.697, 0.809], "by_temperature_w_per_m_k": {"100 K": 0.39, "150 K": 0.533, "200 K": 0.634, "250 K": 0.708, "300 K": 0.765, "400 K": 0.843, "500 K": 0.893, "600 K": 0.926}}, "dielectric_response": {"method": "Perturbation theory in r²SCAN+rVV10 by our DFT code, on a shifted 2×2×2 mesh, with the ions' part from the harmonic modes at Γ. One soft mode can dominate that part in a cell.", "known_error": "These weren't themselves checked against measurements. In 356 oxide cells both constants were a median 2% above those of a method in VASP, whose static constant erred by about 25% against measured oxides. That one was 1.6 to 1.8 times too high for five of nine films with much La or Zr, and only 0.4 to 0.6 of the four highest measured constants, those of Nb₂O₅, SrTa₂O₆, LaLuO₃ and a bismuth borate.", "electronic_dielectric_constant": 2.39, "static_dielectric_constant": 5.78, "mean_born_charges_e": {"Al": 2.68, "B": 2.23, "O": -1.69, "Si": 3.21, "Y": 3.45}}, "run_times": ["r²SCAN+rVV10 relaxation, perturbation theory with a field and Allen–Feldman sums in our DFT code (104 atoms): 554 s on 16 vCPUs (AMD EPYC)."]}